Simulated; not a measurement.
{"formula": "NaSrP", "space_group": "P-62m", "property": "Bader charges", "method": {"name": "r²SCAN+rVV10, with Bader's analysis of the density", "program": "our DFT code", "known_error": "In our tests on over 100 crystals, our DFT code's and VASP's mean charges of an element differed by 0.01 e in the median, and by about 0.3 e at most, in perchlorates, where our DFT code's match a calculation with all the electrons."}, "notes": ["A Bader charge is not an oxidation state: in a salt it's usually smaller, and in an alloy it also counts how the atoms share the space.", "Our own script averages the atoms' charges, and gives any maximum of the density on a bond between two like atoms of a non-metal or metalloid to those atoms.", "The remaining notes are on the crystal's structure and ground state.", "The gap in r²SCAN+rVV10 is typically 20 to 30% too narrow, by our tests."], "values": {"mean_charges_e": {"Na": 0.77, "Sr": 1.38, "P": -2.15}, "mean_basin_volumes_Å3": {"Na": 9.7, "Sr": 21.4, "P": 44.0}}, "structure": {"cell": {"a": 7.631, "c": 4.47}, "sites": [["Na", "3f", 0.2417, 0, 0], ["Sr", "3g", 0.5848, 0, 0.5], ["P", "1b", 0, 0, 0.5], ["P", "2c", "1/3", "2/3", 0]], "relaxed_in": "r²SCAN+rVV10", "starting_structure": "a calculated one from the Materials Project"}, "ground_state": {"method": "r²SCAN+rVV10", "program": "our DFT code", "energy_above_hull_meV_per_atom": 0, "magnetic_order": "none"}, "run_times": {"this_property": ["Our DFT code, r²SCAN+rVV10 single point with Bader charges (9 atoms, 225 k-points): 18 s on 4 vCPUs (AMD EPYC)."]}}